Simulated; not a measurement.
{"fragment": "CH3N(CH3)CH2CHN(CH3)CH3", "formula": "C6H15N2", "face": "NiSi(010)", "about": "Part of a network of reactions for the thermal atomic layer deposition of NiSi on itself. The slab was cut from the crystal at rev-vdW-DF2's lattice (a = 5.156, b = 3.364, c = 5.600 Å), and is 6.7 Å thick, with its lowest 40% of atoms held and Ni and Si outermost. In rev-vdW-DF2 its surface energy is 16% above that of the lowest face that was tried, (111), at chemical potentials midway between those of the film's equilibria with its two neighbouring solids. In rev-vdW-DF2's tests of this slab with Cl, CO and an adatom, a finer k-mesh than the energies' moved an energy of adsorption by up to 0.01 eV (0.9%), a wider cell (where the site was the same) by 0.05 eV (3.9%), and more held layers by 0.03 eV (2.3%), where the percentages are of those energies' mean size. Large adsorbates in the wide cell also shift the top atoms sideways, by up to 0.5 Å, which those tests don't cover. ", "method": "Plane-wave PAW DFT. rev-vdW-DF2 made the structures and vibrations, from starts that learned potentials proposed, and r²SCAN+rVV10, optB88-vdW and RPBE are single points on those structures. optB88-vdW is close kin to rev-vdW-DF2, so their agreement shows little, and RPBE has no dispersion, so it binds large fragments too weakly. A star marks what is adsorbed. Each fragment is alone in its cell on a clean face, where a film that grows is crowded and rough. Energies are electronic, with no zero-point energy unless they say so. The slab is Ni40Si40, with its lowest 32 atoms held, in a cell of 1.16 nm² by 25 Å, with a dipole correction. Its k-mesh is 2×2 shifted for structures and 3×3 shifted for energies, which are extrapolated from a Gaussian smearing of 0.2 eV. Each energy had a search for lower electronic states. rev-vdW-DF2's also tested for a magnet, and the other methods have spin only where it found one. Free molecules and solids were relaxed in rev-vdW-DF2 too, in cells and meshes of their own, and each method has one cutoff for them and the slab. Atoms count as bonded within 1.22 times the sum of their covalent radii plus 0.1 Å, and hollows of different stacking aren't told apart. Wavenumbers are with the slab held still, so by the reduced mass the stretch of a bond to one of its atoms is too low, by up to about half where that atom is much the lighter.", "search": "The learned potential PET-MAD relaxed 112 starts, which were made by docking it at random sites. It then tried 96 changes to the lowest. Another learned potential relaxed 144 more starts. DFT relaxed 4 of the proposed structures.", "known_errors": ["Against 9 binding energies of H, O and small molecules on Ru, Rh and Ir, derived from measurements, the mean absolute error was 0.33 eV (29% of the mean size) in rev-vdW-DF2, 0.49 (43%) in r²SCAN+rVV10, 0.33 (29%) in optB88-vdW and 0.29 (25%) in RPBE. In rev-vdW-DF2, all of them were too strong. RPBE's error is mostly that of NH₃ and two alkanes, which it binds too weakly or not at all. In rev-vdW-DF2, 7 differences between them of over 0.2 eV (0.61 on average) were 25% off, and 100% had the right sign. So rev-vdW-DF2 missed our pass mark (0.2 eV and 25%, with differences under 50% off and 85% right in sign). Trends between faces are barely tested. No measured case had a halogen, a precursor or a large ligand, or was on Mo or a compound.", "A random 75 early fragments were searched again, about three times as hard and from another seed. In rev-vdW-DF2 that found a state over 0.1 eV lower (3% of a mean formation energy) in 6 of them, by at most 0.8 eV. The larger ones among them had had about 50 to 65 starts on PET-MAD, where later ones have 112."], "formation_energy_eV": {"reaction": "6 CH4(g) + 2 NH3(g) → CH3N(CH3)CH2CHN(CH3)CH3* + 7.5 H2(g)", "rev-vdW-DF2": 3.88, "r²SCAN+rVV10": 4.21, "optB88-vdW": 3.84, "RPBE": 7.32, "range": "3.48 eV, 72% of their mean size (0.37 eV without RPBE)", "signs": "agree"}, "in_rev-vdW-DF2": {"bonded": "N to 1 Si (×2); C to 1 Si", "bonds_to_the_slab_Å": {"N5–Si(s)": [2.13], "C10–Si(s)": [1.99], "N15–Si(s)": [2.12]}, "own_bonds_Å": {"C1–N5": 1.49, "N5–C6": 1.49, "N5–C10": 1.54, "C10–C12": 1.53, "C12–N15": 1.5, "N15–C16": 1.49, "N15–C20": 1.48}, "bader_charge_e": -0.72, "bader_charges_e": {"C1": 0.27, "N5": -1.06, "C6": 0.27, "C10": -0.29, "C12": 0.27, "N15": -1.07, "C16": 0.27, "C20": 0.26}, "work_function_eV": {"clean": 5.01, "with_it": 3.14}, "largest_move_of_a_slab_atom_Å": 0.17, "poses_and_their_eV_above_it_on_the_structures_mesh": [["N to 1 Si (×2); C to 1 Si", 0.0], ["N to 1 Si (×2); C to 1 Si", 0.02], ["N to 1 Si; C to 1 Si; N to 1 Ni", 0.07], ["C to 1 Si; N to 1 Si", 0.23]], "structure_Å": "C1 0.00 0.00 2.85; H2 -0.87 -0.56 2.49; H3 -0.27 1.07 2.85; H4 0.27 -0.31 3.87; N5 1.16 -0.17 1.93; C6 2.25 0.70 2.42; H7 3.13 0.61 1.76; H8 2.53 0.40 3.45; H9 1.92 1.75 2.41; C10 1.71 -1.60 1.84; H11 2.54 -1.64 2.56; C12 0.66 -2.63 2.27; H13 -0.30 -2.47 1.73; H14 0.45 -2.54 3.35; N15 1.03 -4.06 2.03; C16 0.08 -4.92 2.78; H17 0.21 -4.74 3.87; H18 0.28 -5.97 2.55; H19 -0.95 -4.67 2.48; C20 2.40 -4.36 2.51; H21 3.15 -3.83 1.91; H22 2.59 -5.44 2.41; H23 2.49 -4.07 3.57; Si(s) 0.50 0.58 0.05; Si(s) 2.60 -1.81 0.06; Si(s) 0.55 -4.40 -0.02"}, "run_times": ["a search for a fragment's poses with the learned potential PET-MAD (103 atoms): 782 s on 16 vCPUs (AMD EPYC).", "relaxations with a learned potential, and not DFT (103 atoms): 29 s on one shared H100.", "rev-vdW-DF2 relaxation of a slab, 5 runs (80 to 103 atoms): 40 to 246 s each on 16 vCPUs (AMD EPYC, Intel Xeon).", "rev-vdW-DF2 single point on a slab, with a search for lower electronic states, 3 runs (80 to 103 atoms): 38 to 545 s each on 16 vCPUs (AMD EPYC, Intel Xeon).", "r²SCAN+rVV10 single point on a slab, with a search for lower electronic states, 2 runs (80 to 103 atoms): 175 to 477 s each on 16 vCPUs (AMD EPYC, Intel Xeon).", "optB88-vdW single point on a slab, with a search for lower electronic states, 2 runs (80 to 103 atoms): 35 to 95 s each on 16 vCPUs (AMD EPYC).", "RPBE single point on a slab, with a search for lower electronic states, 2 runs (80 to 103 atoms): 28 to 49 s each on 16 vCPUs (AMD EPYC).", "rev-vdW-DF2 force constants of an adsorbate by finite differences in the DFT code, 4 runs (103 atoms): 560 to 1,121 s each on 16 vCPUs (AMD EPYC)."]}